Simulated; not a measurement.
{"formula": "BiSbF8", "space_group": "P2_1/m", "property": "infrared spectrum", "method": {"name": "r²SCAN+rVV10, from the harmonic vibrations at Γ and the Born charges, with the response to a field in r²SCAN", "program": "dft", "known_error": "In our tests of r²SCAN on 200 measured infrared and Raman lines of 41 crystals, half of the frequencies were within 1.6% and nine in ten within 7%, soft ones worst, but no intensity was compared with a measurement."}, "notes": ["By symmetry, the optical modes are 18Ag + 12Bg, seen in Raman spectra alone; and 11Au + 16Bu, seen in infrared spectra alone.", "Only a few kinds of bond are examined in naming a mode's motion, so it may also stretch others.", "The lines are at their harmonic, transverse frequencies. Stability away from Γ wasn't calculated. Intensities are areas, averaged over directions and for a mole of the formula as it's written. A relative one has the largest as 100, and is null where symmetry forbids the line. Brackets give the direction of the field that is absorbed. Only the main shares of the kinetic energy are given.", "The values leave out spin–orbit coupling.", "The remaining notes are on the crystal's structure and ground state.", "Without spin–orbit coupling, the gap in r²SCAN+rVV10 of a compound of Pb, Bi or Po can be far wider than the real one, as it is in PbTe and Bi₂Te₃.", "With spin–orbit coupling a gap in r²SCAN+rVV10 is usually too narrow, so it needn't be nearer the real one than the gap without."], "structure": {"cell": {"a": 6.265, "b": 6.631, "c": 7.128, "beta": 105.08}, "sites": [["Bi", "2e", 0.0764, 0.25, 0.4198], ["Sb", "2e", 0.6901, 0.25, 0.8118], ["F", "2e", 0.446, 0.25, 0.9137], ["F", "2e", 0.506, 0.25, 0.5545], ["F", "2e", 0.8831, 0.25, 0.068], ["F", "2e", 0.9546, 0.25, 0.7208], ["F", "4f", 0.1954, 0.5309, 0.6088], ["F", "4f", 0.2868, 0.0341, 0.1986]], "relaxed_in": "r²SCAN+rVV10", "starting_structure": "a guess, made by putting other elements into another crystal's structure, and relaxing or resizing it with learned potentials"}, "values": {"infrared_active_lines": 27, "strongest_line_cm-1": 193, "its_intensity_km_per_mol": 584, "total_intensity_km_per_mol": 2710, "highest_polar_longitudinal_frequency_cm-1": 710, "lines": [{"frequency_cm-1": 46, "symmetry": "Bg", "relative_intensity": null, "raman_active": true, "kinetic_energy": "F 91%", "motion": "turns SbF₆ groups"}, {"frequency_cm-1": 55, "symmetry": "Ag", "relative_intensity": null, "raman_active": true, "kinetic_energy": "Bi 65%, Sb 21%"}, {"frequency_cm-1": 66, "symmetry": "Au (∥ b)", "relative_intensity": 1, "raman_active": false, "kinetic_energy": "F 65%, Bi 25%"}, {"frequency_cm-1": 71, "symmetry": "Bg", "relative_intensity": null, "raman_active": true, "kinetic_energy": "F 73%, Sb 26%"}, {"frequency_cm-1": 71, "symmetry": "Bu (⊥ b)", "relative_intensity": 3, "raman_active": false, "kinetic_energy": "F 58%, Bi 28%"}, {"frequency_cm-1": 74, "symmetry": "Au (∥ b)", "relative_intensity": 20, "raman_active": false, "kinetic_energy": "F 64%, Bi 26%"}, {"frequency_cm-1": 84, "symmetry": "Ag", "relative_intensity": null, "raman_active": true, "kinetic_energy": "F 47%, Bi 27%, Sb 26%", "motion": "shifts SbF₆ groups"}, {"frequency_cm-1": 88, "symmetry": "Bg", "relative_intensity": null, "raman_active": true, "kinetic_energy": "F 79%, Sb 19%", "motion": "turns SbF₆ groups"}, {"frequency_cm-1": 91, "symmetry": "Ag", "relative_intensity": null, "raman_active": true, "kinetic_energy": "F 58%, Sb 40%", "motion": "shifts SbF₆ groups"}, {"frequency_cm-1": 97, "symmetry": "Bu (⊥ b)", "relative_intensity": 11, "raman_active": false, "kinetic_energy": "Bi 46%, F 28%, Sb 25%"}, {"frequency_cm-1": 100, "symmetry": "Ag", "relative_intensity": null, "raman_active": true, "kinetic_energy": "Bi 93%"}, {"frequency_cm-1": 105, "symmetry": "Ag", "relative_intensity": null, "raman_active": true, "kinetic_energy": "F 76%, Sb 18%"}, {"frequency_cm-1": 109, "symmetry": "Au (∥ b)", "relative_intensity": 0, "raman_active": false, "kinetic_energy": "F 100%", "motion": "turns SbF₆ groups"}, {"frequency_cm-1": 140, "symmetry": "Bu (⊥ b)", "relative_intensity": 8, "raman_active": false, "kinetic_energy": "F 78%, Bi 15%", "motion": "turns SbF₆ groups"}, {"frequency_cm-1": 147, "symmetry": "Bg", "relative_intensity": null, "raman_active": true, "kinetic_energy": "Bi 83%, F 16%"}, {"frequency_cm-1": 148, "symmetry": "Au (∥ b)", "relative_intensity": 2, "raman_active": false, "kinetic_energy": "F 97%"}, {"frequency_cm-1": 159, "symmetry": "Ag", "relative_intensity": null, "raman_active": true, "kinetic_energy": "F 97%"}, {"frequency_cm-1": 162, "symmetry": "Bu (⊥ b)", "relative_intensity": 11, "raman_active": false, "kinetic_energy": "F 93%", "motion": "bends SbF₆ groups"}, {"frequency_cm-1": 163, "symmetry": "Bg", "relative_intensity": null, "raman_active": true, "kinetic_energy": "F 100%"}, {"frequency_cm-1": 191, "symmetry": "Bg", "relative_intensity": null, "raman_active": true, "kinetic_energy": "F 95%", "motion": "bends SbF₆ groups"}, {"frequency_cm-1": 193, "symmetry": "Au (∥ b)", "relative_intensity": 100, "raman_active": false, "kinetic_energy": "F 90%", "motion": "stretches Bi–F"}, {"frequency_cm-1": 201, "symmetry": "Au (∥ b)", "relative_intensity": 0, "raman_active": false, "kinetic_energy": "F 96%"}, {"frequency_cm-1": 203, "symmetry": "Ag", "relative_intensity": null, "raman_active": true, "kinetic_energy": "F 99%", "motion": "bends SbF₆ groups"}, {"frequency_cm-1": 207, "symmetry": "Ag", "relative_intensity": null, "raman_active": true, "kinetic_energy": "F 98%", "motion": "bends SbF₆ groups"}, {"frequency_cm-1": 208, "symmetry": "Bu (⊥ b)", "relative_intensity": 0, "raman_active": false, "kinetic_energy": "F 97%", "motion": "bends SbF₆ groups"}, {"frequency_cm-1": 219, "symmetry": "Bu (⊥ b)", "relative_intensity": 13, "raman_active": false, "kinetic_energy": "F 92%", "motion": "bends SbF₆ groups"}, {"frequency_cm-1": 241, "symmetry": "Ag", "relative_intensity": null, "raman_active": true, "kinetic_energy": "F 99%", "motion": "stretches Bi–F"}, {"frequency_cm-1": 253, "symmetry": "Au (∥ b)", "relative_intensity": 2, "raman_active": false, "kinetic_energy": "F 92%", "motion": "bends SbF₆ groups"}, {"frequency_cm-1": 254, "symmetry": "Bu (⊥ b)", "relative_intensity": 33, "raman_active": false, "kinetic_energy": "F 82%, Sb 16%", "motion": "bends SbF₆ groups"}, {"frequency_cm-1": 257, "symmetry": "Au (∥ b)", "relative_intensity": 3, "raman_active": false, "kinetic_energy": "F 91%", "motion": "bends SbF₆ groups"}, {"frequency_cm-1": 267, "symmetry": "Bg", "relative_intensity": null, "raman_active": true, "kinetic_energy": "F 93%", "motion": "bends SbF₆ groups"}, {"frequency_cm-1": 270, "symmetry": "Bu (⊥ b)", "relative_intensity": 26, "raman_active": false, "kinetic_energy": "F 77%, Sb 23%", "motion": "bends SbF₆ groups"}, {"frequency_cm-1": 272, "symmetry": "Bg", "relative_intensity": null, "raman_active": true, "kinetic_energy": "F 92%", "motion": "bends SbF₆ groups"}, {"frequency_cm-1": 274, "symmetry": "Ag", "relative_intensity": null, "raman_active": true, "kinetic_energy": "F 83%, Sb 17%", "motion": "bends SbF₆ groups"}, {"frequency_cm-1": 286, "symmetry": "Ag", "relative_intensity": null, "raman_active": true, "kinetic_energy": "F 78%, Sb 21%", "motion": "bends SbF₆ groups"}, {"frequency_cm-1": 296, "symmetry": "Bu (⊥ b)", "relative_intensity": 3, "raman_active": false, "kinetic_energy": "F 89%", "motion": "bends SbF₆ groups"}, {"frequency_cm-1": 300, "symmetry": "Bg", "relative_intensity": null, "raman_active": true, "kinetic_energy": "F 91%", "motion": "bends SbF₆ groups"}, {"frequency_cm-1": 306, "symmetry": "Au (∥ b)", "relative_intensity": 5, "raman_active": false, "kinetic_energy": "F 99%", "motion": "bends SbF₆ groups"}, {"frequency_cm-1": 310, "symmetry": "Bg", "relative_intensity": null, "raman_active": true, "kinetic_energy": "F 99%", "motion": "stretches Bi–F"}, {"frequency_cm-1": 311, "symmetry": "Ag", "relative_intensity": null, "raman_active": true, "kinetic_energy": "F 90%", "motion": "bends SbF₆ groups"}, {"frequency_cm-1": 320, "symmetry": "Au (∥ b)", "relative_intensity": 5, "raman_active": false, "kinetic_energy": "F 97%", "motion": "stretches Bi–F"}, {"frequency_cm-1": 328, "symmetry": "Bu (⊥ b)", "relative_intensity": 11, "raman_active": false, "kinetic_energy": "F 89%", "motion": "stretches Bi–F"}, {"frequency_cm-1": 393, "symmetry": "Ag", "relative_intensity": null, "raman_active": true, "kinetic_energy": "F 98%", "motion": "stretches Bi–F"}, {"frequency_cm-1": 394, "symmetry": "Bg", "relative_intensity": null, "raman_active": true, "kinetic_energy": "F 95%", "motion": "stretches Bi–F"}, {"frequency_cm-1": 413, "symmetry": "Bu (⊥ b)", "relative_intensity": 13, "raman_active": false, "kinetic_energy": "F 95%", "motion": "stretches Bi–F"}, {"frequency_cm-1": 523, "symmetry": "Ag", "relative_intensity": null, "raman_active": true, "kinetic_energy": "F 97%", "motion": "stretches Sb–F antisymmetrically"}, {"frequency_cm-1": 527, "symmetry": "Bu (⊥ b)", "relative_intensity": 27, "raman_active": false, "kinetic_energy": "F 96%", "motion": "stretches Sb–F antisymmetrically"}, {"frequency_cm-1": 545, "symmetry": "Ag", "relative_intensity": null, "raman_active": true, "kinetic_energy": "F 100%", "motion": "stretches Sb–F antisymmetrically"}, {"frequency_cm-1": 586, "symmetry": "Bu (⊥ b)", "relative_intensity": 4, "raman_active": false, "kinetic_energy": "F 99%", "motion": "stretches Sb–F antisymmetrically"}, {"frequency_cm-1": 611, "symmetry": "Bu (⊥ b)", "relative_intensity": 71, "raman_active": false, "kinetic_energy": "F 81%, Sb 19%", "motion": "stretches Sb–F antisymmetrically"}, {"frequency_cm-1": 616, "symmetry": "Ag", "relative_intensity": null, "raman_active": true, "kinetic_energy": "F 80%, Sb 20%", "motion": "stretches Sb–F antisymmetrically"}, {"frequency_cm-1": 623, "symmetry": "Bu (⊥ b)", "relative_intensity": 12, "raman_active": false, "kinetic_energy": "F 97%", "motion": "stretches Sb–F"}, {"frequency_cm-1": 632, "symmetry": "Ag", "relative_intensity": null, "raman_active": true, "kinetic_energy": "F 97%", "motion": "stretches Sb–F"}, {"frequency_cm-1": 633, "symmetry": "Au (∥ b)", "relative_intensity": 51, "raman_active": false, "kinetic_energy": "F 79%, Sb 21%", "motion": "stretches Sb–F antisymmetrically"}, {"frequency_cm-1": 636, "symmetry": "Bg", "relative_intensity": null, "raman_active": true, "kinetic_energy": "F 78%, Sb 22%", "motion": "stretches Sb–F antisymmetrically"}, {"frequency_cm-1": 686, "symmetry": "Bu (⊥ b)", "relative_intensity": 27, "raman_active": false, "kinetic_energy": "F 86%", "motion": "stretches Sb–F antisymmetrically"}, {"frequency_cm-1": 688, "symmetry": "Ag", "relative_intensity": null, "raman_active": true, "kinetic_energy": "F 84%, Sb 16%", "motion": "stretches Sb–F antisymmetrically"}]}, "ground_state": {"method": "r²SCAN+rVV10", "program": "dft", "energy_above_hull_meV_per_atom": 0, "magnetic_order": "none"}, "notes_on_the_results": {"notes": ["The Born charges, as means over directions and each element's atoms, are 4.30 for Bi, 4.39 for Sb and −1.09 for F. A line's dipole needn't follow from the mean Born charges, since their principal values run from 3.56 to 5.33 for Bi and from −2.43 to −0.50 for F.", "The remaining notes are on the crystal's structure and ground state.", "The crystal's relaxation began in space group P-1 with 20 atoms in the primitive cell, and ended within 0.03 Å of the higher symmetry of space group P2_1/m.", "An estimate puts this formula's other structure higher. It rests on a stored DFT result in the DFT code's r²SCAN+D4, shifted by a fit to the scale of the DFT code's r²SCAN+rVV10. Only the shift depends on a structure that a learned potential relaxed."]}, "run_times": {"this_property": ["r²SCAN+rVV10 finite-difference Γ-point phonons with their ground state (20 atoms, 36 k-points): 5.3 min on 16 vCPUs (Intel Xeon).", "r²SCAN DFPT permittivity and Born charges with their ground state (20 atoms, 36 k-points, further k-points of its own for the field's response): 25 s on 16 vCPUs (AMD EPYC).", "Together these used 91 vCPU-minutes."]}}